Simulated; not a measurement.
{"film": "amorphous In–Ga–Zn oxide (In:Ga:Zn = 3:1:2)", "defect": "one added H", "method": "Plane-wave PAW DFT in VASP 6.6.1, with the potentials In_d, Ga_d_GW, Zn, O and H, at 450 eV, in a periodic amorphous cell of about 72 metal atoms, made self-consistent at the one k-point (¼, ¼, ¼). Each run begins with a rough one in PBEsol, which in a charged cell gives a BRMIX warning, as it starts from neutral atoms. Every run is a single point at a structure that r²SCAN relaxed in our DFT code, in a cell that a learned potential had quenched. A defect's structure is a minimum from a search about one site. It needn't be the lowest there, nor its charge the stable one. The cell has one defect for about 100 O, and a uniform background cancels any charge. Its O are matched to the perfect film's by the least movement, which also names any vacant site, and a distance from the defect is from the nearest of that site and its H. The O K edge is the absorption of X-rays by one O's 1s electron, in the dipole approximation, as the mean of three polarisations. The cell is made self-consistent, without spin, with a whole 1s electron or half of one taken from that O and from the cell, in the meta-GGA r²SCAN or LAK. With that density held, the empty levels are found at four special k-points. A line's energy is its level, plus the cost in total energy of the whole hole in the same functional, plus one constant for each method, which puts crystalline ZnO's highest peak at 537.6 eV, the median of seven published spectra, which span 1.1 eV. Lines are Gaussians, 1 eV wide at half height, and there are no vibrations or excitations of a second electron. Everything is for 528 to 548 eV. The edge is where the cross-section first reaches 0.25 Mb, the mean energy is weighted by it, and a peak is a maximum that stands out by 3% of the highest. An initial-state shift is the depth of r²SCAN's 1s level with no hole, less the mean in the perfect cell. For that, the levels of the half of the atoms that lie furthest from the defect are aligned with the perfect cell's. The O is the hydroxyl's, or at a vacancy the one within 4 Å whose level the vacancy changes most, up or down. It's compared with the O at the same site of the perfect film. A film's spectrum would be the mean over all its O. The initial-state shifts aren't corrected for the charged defect's periodic images or background. In, Ga and Zn count as bonded to O within 2.65, 2.35 and 2.5 Å, and to H within 2.45, 2.2 and 2.25, and H to O within 1.3. Sites with no such form, which can be most of them, give no value. Two sites that lead to one form count once, and a quantity is over those that have it in all its methods.", "film's_making": "The film is modelled by 7 cubic, periodic and stoichiometric cells of 168 atoms, with no surface and no hydrogen of their own. A learned potential cooled each from a melt, at 10 K/ps from 1,900 to 700 K, at no pressure. 1 more of this film's cells was dropped for beginning to crystallise. r²SCAN relaxed the cells to zero pressure, though a cube keeps a shear stress of about 1 GPa, and aged them: it put a vacancy (neutral, and +2) or a proton at each O, or a hydride beside each metal atom, relaxed, undid that and relaxed again, and kept any form that was over 0.04 eV lower with no O–O or metal–metal bond. A wider search can still find lower ones. A sputtered or ALD film isn't made so, and its structure may differ.", "known_errors": "At three sites in r²SCAN with a whole hole, a 3×3×3 mesh in place of the four k-points changed the cross-section by 1% on average, and moved the edge and peaks by at most 0.1 eV, though a faint peak can come or go. No larger cell was tried, and no second code has repeated a spectrum.", "lab_check": "Six measured peaks of crystalline β-Ga₂O₃, In₂O₃ and Mg(OH)₂ were compared with our nearest ones. On the scale that we had fixed beforehand, from the highest peaks of ZnO and MgO, r²SCAN's with a whole hole were 1.0 eV off on average, or 30% of the peaks' spacing, which misses our bar of 15%. That matched different peaks of MgO, so after seeing the spectra we set the scale here on ZnO alone. On it the miss is 0.5 eV (15%) with a whole hole in either functional, which is no fresh test. Half a hole does as well on the oxides, but gives no separate first peak in the hydroxide. The heights weren't checked, and we found no measured spectrum of a film like these or of a defect.", "summary_of": "O K edges", "density_g/cm³": 6.19, "cells": 7, "the change from the perfect film in the edge of a hydroxyl's O at charge +1, in eV": {"values": 29, "how_many_of_those_are_of_a_form_that": {"leaves a lasting rearrangement of the film": 4, "lies over another that a wider search found at its site": 2, "relaxes to another structure in HSE06": 2}, "mean": {"r²SCAN, whole hole": 1.95, "r²SCAN, half a hole": 2.14, "LAK, whole hole": 2.04}, "standard_deviation": {"r²SCAN, whole hole": 0.42, "r²SCAN, half a hole": 0.45, "LAK, whole hole": 0.44}, "least": {"r²SCAN, whole hole": 0.89, "r²SCAN, half a hole": 1.0, "LAK, whole hole": 0.94}, "most": {"r²SCAN, whole hole": 3.0, "r²SCAN, half a hole": 3.4, "LAK, whole hole": 3.1}, "mean_by_the_atom's_neighbours,_or_for_a_hydroxyl's_H_by_its_O's": {"In2 (3 values)": {"r²SCAN, whole hole": 1.86, "r²SCAN, half a hole": 2.06, "LAK, whole hole": 1.95}, "In2Zn (9 values)": {"r²SCAN, whole hole": 1.93, "r²SCAN, half a hole": 2.14, "LAK, whole hole": 2.02}, "In3 (6 values)": {"r²SCAN, whole hole": 2.0, "r²SCAN, half a hole": 2.15, "LAK, whole hole": 2.09}}}, "the change from the perfect film in the mean energy of a hydroxyl's O at charge +1, in eV": {"values": 29, "how_many_of_those_are_of_a_form_that": {"leaves a lasting rearrangement of the film": 4, "lies over another that a wider search found at its site": 2, "relaxes to another structure in HSE06": 2}, "mean": {"r²SCAN, whole hole": 0.95, "r²SCAN, half a hole": 1.45, "LAK, whole hole": 0.97}, "standard_deviation": {"r²SCAN, whole hole": 0.23, "r²SCAN, half a hole": 0.24, "LAK, whole hole": 0.24}, "least": {"r²SCAN, whole hole": 0.6, "r²SCAN, half a hole": 1.08}, "most": {"r²SCAN, whole hole": 1.5, "r²SCAN, half a hole": 1.92, "LAK, whole hole": 1.58}, "mean_by_the_atom's_neighbours,_or_for_a_hydroxyl's_H_by_its_O's": {"In2 (3 values)": {"r²SCAN, whole hole": 1.01, "r²SCAN, half a hole": 1.57, "LAK, whole hole": 1.05}, "In2Zn (9 values)": {"r²SCAN, whole hole": 0.94, "r²SCAN, half a hole": 1.43, "LAK, whole hole": 0.95}, "In3 (6 values)": {"r²SCAN, whole hole": 0.97, "r²SCAN, half a hole": 1.45, "LAK, whole hole": 0.98}}}, "the edge of a hydroxyl's O at charge +1, in eV": {"values": 29, "how_many_of_those_are_of_a_form_that": {"leaves a lasting rearrangement of the film": 4, "lies over another that a wider search found at its site": 2, "relaxes to another structure in HSE06": 2}, "mean": {"r²SCAN, whole hole": 533.44, "r²SCAN, half a hole": 533.5, "LAK, whole hole": 533.48}, "standard_deviation": {"r²SCAN, whole hole": 0.37, "r²SCAN, half a hole": 0.46, "LAK, whole hole": 0.36}, "least": {"r²SCAN, whole hole": 532.72, "r²SCAN, half a hole": 532.54, "LAK, whole hole": 532.79}, "most": {"r²SCAN, whole hole": 534.25, "r²SCAN, half a hole": 534.56, "LAK, whole hole": 534.17}, "mean_by_the_atom's_neighbours,_or_for_a_hydroxyl's_H_by_its_O's": {"In2 (3 values)": {"r²SCAN, whole hole": 533.3, "r²SCAN, half a hole": 533.41, "LAK, whole hole": 533.33}, "In2Zn (9 values)": {"r²SCAN, whole hole": 533.41, "r²SCAN, half a hole": 533.45, "LAK, whole hole": 533.43}, "In3 (6 values)": {"r²SCAN, whole hole": 533.14, "r²SCAN, half a hole": 533.1, "LAK, whole hole": 533.18}}}, "the mean energy of a hydroxyl's O at charge +1, in eV": {"values": 29, "how_many_of_those_are_of_a_form_that": {"leaves a lasting rearrangement of the film": 4, "lies over another that a wider search found at its site": 2, "relaxes to another structure in HSE06": 2}, "mean": {"r²SCAN, whole hole": 539.32, "r²SCAN, half a hole": 539.98, "LAK, whole hole": 539.31}, "standard_deviation": {"r²SCAN, whole hole": 0.3, "r²SCAN, half a hole": 0.32, "LAK, whole hole": 0.32}, "least": {"r²SCAN, whole hole": 538.62, "r²SCAN, half a hole": 539.21, "LAK, whole hole": 538.56}, "most": {"r²SCAN, whole hole": 540.17, "r²SCAN, half a hole": 540.86, "LAK, whole hole": 540.23}, "mean_by_the_atom's_neighbours,_or_for_a_hydroxyl's_H_by_its_O's": {"In2 (3 values)": {"r²SCAN, whole hole": 539.23, "r²SCAN, half a hole": 539.87, "LAK, whole hole": 539.22}, "In2Zn (9 values)": {"r²SCAN, whole hole": 539.34, "r²SCAN, half a hole": 539.99, "LAK, whole hole": 539.33}, "In3 (6 values)": {"r²SCAN, whole hole": 539.11, "r²SCAN, half a hole": 539.73, "LAK, whole hole": 539.1}}}}